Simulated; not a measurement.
{"formula": "Co(H2PO4)2·2H2O", "space_group": "P2_1/c", "property": "a calculation that gave no result", "of": {"calculation": "the dielectric response"}, "method": {"name": "the dielectric response, for the crystal as relaxed in r²SCAN+U+rVV10 (U = 2.3 eV on Co)", "program": "dft"}, "notes": ["Perturbation theory here doesn't take r²SCAN+U+rVV10 with spin. So this calculation moves atoms for the vibrations and the Born charges, and takes the electronic permittivity from HSE06, or failing that from PBEsol. It also repeats the whole in PBEsol, for comparison.", "The remaining notes are on the crystal's structure and ground state.", "In our tests on oxides, the gap in r²SCAN with a U missed measured ones by 0.5 eV on average, and was about as often too wide as too narrow.", "r²SCAN+U+rVV10 can choose the wrong magnetic order, or give one to a crystal that really has none."], "structure": {"cell": {"a": 5.24, "b": 9.897, "c": 8.603, "beta": 124.45}, "sites": [["Co", "2a", 0, 0, 0], ["H", "4e", 0.1268, 0.2224, 0.5105], ["H", "4e", 0.4548, 0.6106, 0.0984], ["H", "4e", 0.4062, 0.5775, 0.3368], ["H", "4e", 0.4155, 0.0461, 0.7295], ["P", "4e", 0.0907, 0.7152, 0.8375], ["O", "4e", 0.0264, 0.1689, 0.8597], ["O", "4e", 0.1323, 0.6329, 0.3655], ["O", "4e", 0.1458, 0.1669, 0.616], ["O", "4e", 0.4049, 0.6406, 0.9735], ["O", "4e", 0.4709, 0.0379, 0.2075]], "relaxed_in": "r²SCAN+U+rVV10 (U = 2.3 eV on Co)", "starting_structure": "a measured one from the Crystallography Open Database"}, "ground_state": {"method": "r²SCAN+U+rVV10", "program": "dft", "energy_above_hull_meV_per_atom": 0, "magnetic_order": "antiferromagnetic"}, "notes_on_the_results": {"notes": ["It was stopped before it finished."]}, "run_times": {"this_calculation": ["r²SCAN+U+rVV10 finite-difference Γ-point phonons with their ground state, unfinished (42 atoms, 36 k-points, spin-polarised): 6.5 h on 16 vCPUs (AMD EPYC)."]}}